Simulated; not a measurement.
{"material": "amorphous SiO₂/largely crystalline HfO₂ with an oxide layer of 50% P and 50% W", "family": "dipole layers between amorphous silica and largely crystalline hafnia", "design": {"dopant": "W", "codopant": "P", "share": 50}, "added_cations_1e14_per_cm2": {"P": 3.63, "W": 3.63}, "method": "Learned potentials made this structure. NEP89 quenched the two films, and PET-MAD relaxed them, and then, with every mass set to 25 u, melted the middle of the stack at 5000 K, held it at 3200 K for 4.5 ps, cooled it to 1400 K in 9 ps and then to 100 K, and relaxed it. r²SCAN at 500 eV (PAW, Γ point, dipole correction) then relaxed it for up to 12 steps, towards 0.12 eV/Å. Atoms tagged 0 stayed where the potentials put them, and those tagged 2 moved as one body. The undoped stacks' and crystalline oxides' values were calculated beforehand in the DFT code, with the same PAW files. A threshold shift is the vacuum step of a blank, which is the same stack with a layer of HfO₂, less this stack's. In trials with P alone, no chain of bonds joined the silica to the hafnia in 3 of 16 cells. The shift of such a cell is that of two separate faces with the oxide between them, and not of a bonded gate stack.", "check_against_measurements": "This method missed its check: for six elements, differences between mean shifts were 0.32 V off, where 0.25 was allowed and predicting no change gives 0.44. That supports a large change's direction, and not its size. The other quantities are unchecked. No measured shift was compared for P. No measured shift was compared for W.", "limits": "There is no silicon channel, gate metal or fixed charge, and the layer was put at the interface by hand. The potentials have no explicit long-range electrostatics. PET-MAD's energies favour large dipoles more than r²SCAN's do, so it probably exaggerates differences between layers. The slab's free faces can set its gap. The melt's height is fixed by an assumed volume for each oxide, which the added thickness mostly repeats.", "note": "This is one small glass. Its step scatters from glass to glass by 0.6 to 1.2 V, depending on the layer, so only the mean of many is a prediction. A state's shares are as the DFT code divides it among the atoms, and another division would give other shares.", "zero_of_the_shifts": "The blank only adds HfO₂ to HfO₂, which should shift nothing, yet its vacuum step lies 0.26 ± 0.05 V from that of the stack with no layer, for an unknown cause. So the zero of these shifts is unsure by about that much, and those from the blank were mostly more negative than the measured ones.", "threshold_shift_of_all_cells_V": {"mean": -0.335, "standard_error": 0.097, "cells": 124, "mean_from_the_stack_with_no_layer": -0.058}, "r2SCAN": {"vacuum_step_hafnia_less_silica_eV": -0.354, "slab_gap_eV": 2.377, "highest_filled_state_shares": {"O": 0.93, "Si": 0.0, "Hf": 0.07, "W": 0.0, "P": 0.0}, "lowest_empty_state_shares": {"O": 0.38, "Si": 0.02, "Hf": 0.0, "W": 0.59, "P": 0.01}, "threshold_shift_V": -0.816, "largest_force_left_eV_per_angstrom": 0.1, "dopants": {"P": {"effective_coordination_number": 3.91, "oxygen_bond_angstrom": 1.536, "share_of_its_oxygens_on_Si": 0.0, "share_of_its_oxygens_on_Hf": 0.4}, "W": {"effective_coordination_number": 4.03, "oxygen_bond_angstrom": 1.815, "share_of_its_oxygens_on_Si": 0.22, "share_of_its_oxygens_on_Hf": 0.22}}, "Si_O_Si_bridges": 46, "oxygens_on_one_Si": 4, "O_O_bonds": 0}, "structure_from_the_learned_potentials": {"cell_angstrom": [10.5, 10.5, 30.0], "elements": "O O O O O Si Si O O O O O O O Si O O Si O O O Si Si Si Si O O Si O O O Si O Si O O O O O O O Si O O O Si O Si O O Si Si O O Si O Si O O Si Si O O O Si O Si O O Si O Si Hf Hf Hf Hf Hf O O O O Hf O O Hf O Hf Hf Hf O O O O Hf O Hf O O O O O O O O O O O O O O O Hf Hf O Hf O Hf O O O Hf O Hf O O O O Hf O Hf O Hf Hf Hf O O O O O O O O O Hf O O O O O O O O W P W P O O O O O O W O O O O O P O W O O P", "tags": "111011110011111000011110100010110000011011011000010000010010110001100001212121212122212122111222111222212211211212212212111122111111212212212211111111111111111111111111111111", "positions_angstrom": [[3.389, 8.792, 12.34], [2.308, 7.743, 10.146], [1.955, 4.655, 9.845], [6.349, 4.383, 5.517], [7.019, 9.004, 9.098], [2.115, 7.952, 11.74], [2.595, 5.124, 11.27], [4.102, 5.41, 10.665], [3.03, 7.819, 5.869], [0.044, 4.913, 8.248], [10.337, 10.418, 10.077], [7.576, 2.727, 11.956], [7.845, 0.855, 10.301], [6.505, 5.054, 11.354], [5.02, 8.792, 12.237], [4.617, 9.996, 6.038], [5.6, 1.878, 5.523], [1.66, 4.864, 8.304], [2.139, 3.711, 7.272], [2.162, 6.408, 12.188], [5.802, 9.909, 11.33], [8.663, 2.18, 10.822], [2.48, 8.966, 9.129], [7.954, 4.515, 5.781], [5.544, 6.14, 10.599], [3.749, 8.804, 8.218], [10.024, 2.492, 7.203], [2.183, 3.877, 5.651], [4.562, 2.023, 10.177], [4.959, 3.397, 7.597], [8.377, 9.194, 11.534], [1.085, 2.584, 12.19], [3.728, 3.622, 5.221], [8.817, 10.15, 5.918], [9.662, 0.844, 5.186], [1.021, 2.878, 5.055], [1.15, 9.013, 8.216], [5.134, 0.294, 16.268], [6.186, 6.546, 9.147], [2.187, 6.271, 7.709], [3.168, 2.994, 14.756], [3.048, 1.27, 10.069], [5.723, 0.973, 7.996], [9.709, 8.194, 9.581], [2.85, 10.179, 10.122], [6.803, 7.678, 8.068], [1.872, 5.429, 5.242], [10.202, 9.527, 8.7], [5.679, 7.827, 6.899], [2.038, 1.739, 11.19], [5.149, 3.364, 5.969], [10.038, 2.383, 5.575], [9.385, 9.998, 7.419], [8.171, 4.303, 7.397], [5.798, 0.552, 6.414], [3.065, 1.589, 8.44], [9.48, 3.697, 8.145], [8.848, 3.365, 5.035], [0.616, 8.618, 11.976], [4.233, 8.568, 6.704], [7.222, 9.848, 10.51], [8.889, 3.135, 9.54], [7.244, 10.468, 6.034], [8.555, 5.945, 5.265], [9.135, 7.288, 5.984], [10.076, 2.316, 11.602], [4.648, 2.086, 8.518], [8.223, 7.359, 7.343], [0.26, 7.228, 6.162], [1.817, 6.752, 6.197], [8.934, 8.699, 5.183], [9.899, 9.043, 10.978], [0.97, 1.279, 24.529], [5.035, 4.942, 20.811], [3.564, 3.03, 23.444], [10.295, 8.329, 20.784], [8.813, 6.53, 23.42], [4.118, 3.055, 21.041], [2.448, 4.778, 23.148], [6.3, 6.608, 21.023], [7.693, 4.78, 23.136], [2.848, 2.883, 19.144], [4.935, 3.034, 24.917], [7.377, 10.024, 24.954], [6.229, 1.278, 24.54], [6.318, 9.89, 20.985], [3.565, 6.531, 23.441], [5.568, 4.576, 17.552], [8.811, 10.029, 23.42], [2.122, 3.027, 24.965], [9.551, 1.658, 18.905], [3.98, 5.201, 19.027], [3.719, 6.448, 21.322], [6.23, 4.779, 24.537], [10.18, 3.029, 24.896], [0.974, 4.777, 24.53], [1.612, 1.504, 19.909], [9.952, 2.182, 16.41], [4.49, 2.928, 17.898], [4.974, 1.286, 22.958], [4.975, 8.28, 22.957], [7.378, 6.53, 24.951], [2.12, 6.53, 24.957], [1.038, 9.929, 21.067], [7.694, 8.279, 23.133], [10.222, 1.283, 22.939], [6.598, 1.771, 19.608], [9.502, 3.0, 21.313], [10.222, 8.283, 22.941], [1.964, 2.726, 17.243], [4.095, 0.873, 19.227], [6.231, 8.277, 24.535], [7.784, 6.291, 19.58], [7.378, 3.031, 24.953], [0.974, 8.28, 24.528], [1.288, 6.111, 17.856], [3.563, 10.033, 23.44], [4.934, 10.033, 24.912], [9.268, 5.057, 19.207], [2.119, 10.03, 24.961], [2.527, 9.997, 19.691], [8.962, 6.582, 21.282], [5.282, 1.052, 20.852], [3.777, 10.002, 21.371], [10.181, 6.531, 24.895], [4.934, 6.531, 24.917], [0.983, 6.607, 21.0], [5.209, 8.327, 20.845], [1.299, 0.486, 15.479], [2.44, 6.561, 19.612], [0.854, 8.58, 16.339], [10.376, 4.798, 20.778], [8.811, 3.03, 23.421], [10.255, 1.151, 20.793], [2.446, 1.282, 23.146], [10.222, 4.778, 22.943], [6.822, 3.23, 17.024], [2.449, 8.283, 23.147], [4.972, 4.784, 22.958], [9.086, 10.023, 21.224], [10.178, 10.035, 24.894], [7.693, 1.279, 23.142], [1.189, 8.328, 19.154], [6.069, 1.585, 17.755], [5.686, 2.854, 14.25], [3.301, 9.01, 15.228], [4.813, 7.77, 16.923], [9.271, 7.758, 18.892], [5.568, 9.017, 13.776], [2.264, 10.234, 17.645], [5.513, 7.401, 11.604], [7.951, 0.806, 17.162], [0.033, 7.328, 17.529], [6.316, 7.76, 17.42], [4.959, 9.191, 15.537], [1.147, 10.09, 16.654], [4.686, 4.761, 15.693], [9.491, 6.585, 16.422], [0.929, 2.196, 13.735], [1.906, 3.993, 12.21], [6.908, 8.671, 16.358], [7.605, 4.835, 13.873], [1.214, 2.712, 15.58], [1.655, 4.349, 19.937], [6.855, 6.314, 17.421], [6.504, 4.667, 19.457], [3.689, 8.24, 19.479], [4.628, 4.594, 13.201], [9.362, 1.229, 17.466], [10.241, 10.383, 17.375], [6.577, 3.973, 12.867], [6.467, 8.156, 18.894], [0.746, 4.322, 15.404], [4.426, 3.791, 14.546]]}, "structure_after_r2SCAN": {"cell_angstrom": [10.5, 10.5, 30.0], "elements": "O O O O O Si Si O O O O O O O Si O O Si O O O Si Si Si Si O O Si O O O Si O Si O O O O O O O Si O O O Si O Si O O Si Si O O Si O Si O O Si Si O O O Si O Si O O Si O Si Hf Hf Hf Hf Hf O O O O Hf O O Hf O Hf Hf Hf O O O O Hf O Hf O O O O O O O O O O O O O O O Hf Hf O Hf O Hf O O O Hf O Hf O O O O Hf O Hf O Hf Hf Hf O O O O O O O O O Hf O O O O O O O O W P W P O O O O O O W O O O O O P O W O O P", "tags": "111011110011111000011110100010110000011011011000010000010010110001100001212121212122212122111222111222212211211212212212111122111111212212212211111111111111111111111111111111", "positions_angstrom": [[3.479, 8.728, 12.341], [2.336, 7.734, 10.145], [1.942, 4.64, 9.846], [6.349, 4.383, 5.517], [7.031, 8.977, 9.097], [2.167, 7.933, 11.747], [2.589, 5.089, 11.275], [4.092, 5.366, 10.649], [3.03, 7.819, 5.869], [0.044, 4.913, 8.248], [10.362, 10.413, 10.077], [7.675, 2.664, 11.909], [7.894, 0.812, 10.247], [6.516, 4.955, 11.208], [5.108, 8.707, 12.186], [4.617, 9.996, 6.038], [5.6, 1.878, 5.523], [1.66, 4.864, 8.304], [2.139, 3.711, 7.272], [2.179, 6.385, 12.181], [5.826, 9.879, 11.296], [8.75, 2.111, 10.789], [2.482, 8.96, 9.132], [7.954, 4.515, 5.781], [5.543, 6.066, 10.513], [3.749, 8.804, 8.218], [10.024, 2.492, 7.203], [2.183, 3.877, 5.651], [4.595, 2.013, 10.162], [4.959, 3.397, 7.597], [8.412, 9.183, 11.534], [1.142, 2.518, 12.196], [3.728, 3.622, 5.221], [8.817, 10.15, 5.918], [9.662, 0.844, 5.186], [1.021, 2.878, 5.055], [1.15, 9.013, 8.216], [5.568, -0.12, 16.188], [6.178, 6.494, 9.069], [2.187, 6.271, 7.709], [3.407, 2.708, 14.635], [3.091, 1.253, 10.049], [5.723, 0.973, 7.996], [9.724, 8.194, 9.582], [2.869, 10.169, 10.122], [6.803, 7.678, 8.068], [1.872, 5.429, 5.242], [10.202, 9.527, 8.7], [5.679, 7.827, 6.899], [2.088, 1.753, 11.139], [5.149, 3.364, 5.969], [10.038, 2.383, 5.575], [9.385, 9.998, 7.419], [8.171, 4.303, 7.397], [5.798, 0.552, 6.414], [3.084, 1.576, 8.421], [9.48, 3.697, 8.145], [8.848, 3.365, 5.035], [0.667, 8.613, 11.963], [4.233, 8.568, 6.704], [7.256, 9.823, 10.505], [8.939, 3.105, 9.534], [7.244, 10.468, 6.034], [8.555, 5.945, 5.265], [9.135, 7.288, 5.984], [10.14, 2.255, 11.596], [4.657, 2.086, 8.512], [8.223, 7.359, 7.343], [0.26, 7.228, 6.162], [1.817, 6.752, 6.197], [8.934, 8.699, 5.183], [9.935, 9.034, 10.985], [1.571, 0.806, 24.359], [5.606, 4.494, 20.637], [4.166, 2.556, 23.274], [10.874, 7.869, 20.616], [9.414, 6.056, 23.25], [4.669, 2.604, 20.872], [3.049, 4.305, 22.978], [6.883, 6.152, 20.849], [8.294, 4.307, 22.966], [3.37, 2.456, 19.0], [5.536, 2.56, 24.747], [7.978, 9.55, 24.784], [6.83, 0.805, 24.37], [6.887, 9.443, 20.769], [4.166, 6.058, 23.271], [6.054, 4.181, 17.367], [9.412, 9.556, 23.25], [2.723, 2.554, 24.795], [10.06, 1.178, 18.789], [4.532, 4.774, 18.87], [4.298, 5.991, 21.15], [6.831, 4.306, 24.367], [10.781, 2.556, 24.726], [1.575, 4.304, 24.36], [2.18, 1.05, 19.771], [10.323, 1.79, 16.323], [4.958, 2.531, 17.724], [5.576, 0.812, 22.788], [5.576, 7.806, 22.787], [7.98, 6.056, 24.781], [2.721, 6.056, 24.787], [1.627, 9.457, 20.906], [8.295, 7.806, 22.963], [10.823, 0.81, 22.769], [7.11, 1.426, 19.463], [10.087, 2.536, 21.152], [10.824, 7.81, 22.771], [2.368, 2.338, 17.147], [4.688, 0.407, 19.026], [6.832, 7.804, 24.365], [8.354, 5.834, 19.395], [7.979, 2.557, 24.783], [1.575, 7.807, 24.358], [1.86, 5.7, 17.663], [4.164, 9.559, 23.27], [5.535, 9.559, 24.742], [9.81, 4.569, 19.045], [2.72, 9.557, 24.791], [3.09, 9.546, 19.51], [9.542, 6.106, 21.102], [5.841, 0.603, 20.687], [4.355, 9.545, 21.19], [10.782, 6.057, 24.725], [5.535, 6.058, 24.747], [1.56, 6.164, 20.818], [5.787, 7.874, 20.674], [1.76, 0.153, 15.317], [3.005, 6.12, 19.435], [1.373, 8.216, 16.158], [10.929, 4.345, 20.612], [9.412, 2.557, 23.251], [10.835, 0.681, 20.65], [3.048, 0.808, 22.976], [10.823, 4.304, 22.773], [7.239, 2.802, 16.78], [3.05, 7.81, 22.977], [5.574, 4.311, 22.788], [9.67, 9.55, 21.057], [10.779, 9.562, 24.724], [8.294, 0.806, 22.972], [1.746, 7.907, 18.961], [6.517, 1.184, 17.631], [5.892, 2.707, 14.093], [3.739, 8.578, 15.238], [5.346, 7.295, 16.771], [9.839, 7.29, 18.72], [5.847, 8.784, 13.647], [2.713, 9.898, 17.496], [5.562, 7.342, 11.483], [8.388, 0.35, 17.084], [0.603, 6.927, 17.35], [6.867, 7.297, 17.208], [5.404, 8.787, 15.459], [1.625, 9.73, 16.476], [4.913, 4.486, 15.648], [10.063, 6.212, 16.221], [1.086, 1.972, 13.688], [1.9, 3.964, 12.226], [7.389, 8.256, 16.146], [7.657, 4.874, 13.704], [1.531, 2.403, 15.538], [2.207, 3.924, 19.77], [7.42, 5.865, 17.152], [7.034, 4.254, 19.229], [4.256, 7.792, 19.304], [4.717, 4.454, 13.156], [9.799, 0.776, 17.36], [10.69, 9.96, 17.172], [6.656, 3.921, 12.744], [7.035, 7.672, 18.682], [1.096, 4.024, 15.434], [4.617, 3.578, 14.471]]}, "run_times": ["melt and quench of 2 cells with the learned potential PET-MAD, 64 runs (174 atoms): 2,220 to 6,675 s each on 4 vCPUs (AMD EPYC, Intel Xeon).", "r²SCAN relaxation, 128 runs (174 atoms): 137 to 687 s each on 16 vCPUs (AMD EPYC, Intel Xeon).", "HSE06 single point, 4 runs (174 atoms): 412 to 804 s each on 16 vCPUs (AMD EPYC, Intel Xeon)."]}